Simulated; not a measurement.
{"material": "amorphous Hf₆₁Al₂₂Sc₉Y₈ oxynitride with 9% N", "family": "amorphous high-κ oxides", "design": {"base": "Hf", "second": "Y", "second_percent": 8, "third": "Al", "third_percent": 22, "fourth": "Sc", "fourth_percent": 9, "nitrogen": 9}, "nominal_atomic_percent": {"Al": 8.07, "Hf": 22.37, "N": 5.7, "O": 57.63, "Sc": 3.3, "Y": 2.93}, "method": "One cell of this glass, which learned potentials quenched from the melt and DFT then relaxed. One cell's values scatter about the glass's. Springs kept the hot anions from pairing. So fast a quench leaves more disorder than a real glass has, and the composition may really crystallise or unmix. VASP then calculated the cells in r²SCAN+rVV10 at one k-point, without spin. A cell counts as relaxed if no force is over 0.15 eV/Å. A learned potential proposes how the ions follow a strain or a field, and directions in which it slides are pinned. That can leave one cell's modulus a fifth too high. The moduli are Voigt's averages, an upper bound. Neighbours are counted within 1.32 times the cation's usual distance to its three nearest anions, and their means are over the cations. The mean bond length averages each kind of bond's median. The formation energy is from the elements' crystals and molecules, whose runs had their own cutoff and k-meshes, with no correction. The electrons' responses are plain r²SCAN's. The spectrum is of independent electrons on a finer mesh, with the empty bands raised by HSE06's shift. Tauc's line is fitted where α is 30,000 to 200,000 per cm, and no gap is given where it ends well below the cells' lowest transitions. The index is at 633 nm, from ε∞ in a finite field, with that spectrum's dispersion.", "check_against_measurements": {"summary": "Against measurements on dense films and bulk glasses of oxides and oxynitrides, this method's mean error, and its root-mean-square error in a change, were: density 1% low and 5% (45 cases); Young's modulus 18% low and 21% (29 cases); index 1% high and 3% (34 cases); dielectric constant κ 3% low and 37% (76 cases); Tauc gap 13% low and 23% (31 cases, and 1 with no value). Over amorphous materials of all sorts, they were 1% high and 2% for 50 bond lengths, and 1% high and 13% for 53 coordination numbers. No formation energy or thermal conductivity was compared.", "properties": {"density": {"bar": "met", "least_change_taken_as_resolved": "12%"}, "Young's modulus": {"bar": "missed, with an error in a change of 21% (23% among films), against a bar of 11% and 64% for predicting no change", "least_change_taken_as_resolved": "26%"}, "refractive index": {"bar": "missed, with an error in a change of 4.1% among films, against a bar of 3.5% and 19% for predicting no change", "least_change_taken_as_resolved": "7%"}, "dielectric constant κ": {"bar": "missed, with an error in a change of 37% (45% among films), against a bar of 15% and 90% for predicting no change", "least_change_taken_as_resolved": "57%"}, "Tauc gap": {"bar": "missed, with an error in a change of 23%, against a bar of 9% and 39% for predicting no change", "least_change_taken_as_resolved": "26%"}, "mean bond length": {"bar": "missed, with an error in a change of 2.7% among films, against a bar of 2% and 22% for predicting no change", "least_change_taken_as_resolved": "4%"}, "mean coordination number": {"bar": "missed, with an error in a change of 13% (15% among films), against a bar of 10% and 69% for predicting no change", "least_change_taken_as_resolved": "17%"}}}, "atoms_in_the_cell": {"Al": 8, "Hf": 22, "N": 5, "O": 59, "Sc": 4, "Y": 3}, "density_g_per_cm3": 7.641, "youngs_modulus_gpa": 146.096, "mean_coordination": 5.919, "mean_bond_length_angstrom": 2.099, "formation_energy_ev_per_atom": -3.467, "static_dielectric_constant": 19.63, "refractive_index": 2.081, "tauc_gap_ev": 4.804, "bulk_modulus_gpa": 134.45, "shear_modulus_gpa": 55.386, "electronic_dielectric_constant": 4.19, "hse06_gap_between_levels_at_gamma_ev": 4.177, "failures": [], "structure_from_the_learned_potential": {"cubic_cell_side_angstrom": 10.696, "positions_angstrom": {"Al": [[7.775, 3.359, 3.065], [7.733, 2.541, 5.878], [1.558, 3.239, 9.328], [3.237, 9.247, 3.667], [0.639, 1.35, 7.094], [5.408, 2.254, 1.313], [3.27, 0.943, 8.746], [8.604, 5.625, 6.194]], "Hf": [[7.281, 4.487, 0.29], [1.607, 6.631, 10.019], [6.156, 9.903, 2.712], [6.298, 10.577, 9.546], [5.217, 4.021, 5.334], [0.068, 2.456, 3.974], [9.312, 6.882, 8.825], [10.564, 3.988, 0.915], [3.344, 7.091, 7.134], [0.135, 8.559, 2.071], [1.624, 5.395, 3.771], [0.641, 4.882, 6.853], [6.325, 5.416, 7.917], [3.735, 8.584, 0.345], [6.115, 7.84, 5.535], [5.319, 0.078, 6.271], [1.519, 9.454, 8.428], [8.717, 0.833, 1.096], [8.846, 10.323, 8.011], [8.667, 6.557, 2.837], [3.378, 4.493, 1.178], [3.536, 1.594, 3.599]], "N": [[0.575, 3.044, 7.841], [8.632, 1.488, 7.05], [0.602, 4.105, 4.974], [5.231, 4.003, 0.405], [8.67, 2.435, 4.33]], "O": [[0.256, 8.046, 9.1], [2.029, 6.263, 5.591], [6.98, 3.703, 9.002], [9.0, 3.47, 10.472], [8.233, 0.816, 9.756], [3.135, 2.564, 9.322], [2.269, 0.576, 7.392], [4.637, 8.192, 3.91], [9.484, 9.318, 6.438], [3.444, 6.502, 0.485], [7.06, 10.035, 0.77], [3.479, 9.926, 1.992], [7.276, 4.311, 6.129], [7.445, 6.852, 6.856], [10.354, 5.842, 10.278], [0.205, 1.041, 5.407], [5.013, 6.089, 5.707], [7.99, 0.067, 2.813], [0.245, 6.48, 2.725], [10.194, 6.661, 6.964], [6.809, 10.149, 7.564], [3.575, 2.426, 1.687], [2.011, 5.735, 8.15], [8.81, 4.604, 2.133], [0.702, 2.359, 10.585], [1.418, 3.954, 2.32], [9.66, 8.803, 3.733], [1.618, 8.254, 0.693], [6.608, 9.835, 4.877], [5.389, 1.046, 2.714], [4.898, 0.914, 8.134], [1.652, 1.233, 3.192], [4.944, 3.946, 7.379], [9.215, 4.74, 7.677], [7.0, 7.325, 3.77], [1.792, 4.582, 10.528], [6.961, 6.168, 1.471], [9.237, 6.096, 4.684], [10.006, 2.236, 2.001], [3.581, 5.439, 2.956], [5.999, 1.96, 5.634], [2.887, 8.027, 9.061], [3.83, 10.626, 4.73], [0.052, 0.205, 8.43], [4.816, 6.463, 8.369], [9.017, 7.841, 1.304], [5.456, 8.213, 1.544], [7.23, 2.544, 1.533], [5.358, 1.338, 10.508], [1.616, 8.66, 3.632], [1.897, 8.591, 6.727], [6.279, 4.229, 3.575], [3.542, 3.168, 4.722], [10.433, 10.391, 1.2], [2.73, 10.458, 9.945], [8.301, 8.636, 9.254], [5.349, 8.899, 9.838], [4.668, 8.753, 6.604], [7.471, 6.134, 9.629]], "Sc": [[5.121, 2.953, 9.156], [9.051, 2.856, 8.542], [5.371, 6.544, 2.763], [7.131, 7.924, 0.212]], "Y": [[0.213, 8.003, 5.352], [1.663, 0.815, 1.048], [8.88, 10.676, 4.805]]}}, "structure_relaxed_by_dft": {"cubic_cell_side_angstrom": 10.679, "positions_angstrom": {"Al": [[7.779, 3.389, 3.068], [7.662, 2.539, 5.867], [1.569, 3.196, 9.327], [3.217, 9.279, 3.677], [0.716, 1.331, 7.066], [5.409, 2.236, 1.307], [3.308, 0.914, 8.77], [8.592, 5.583, 6.209]], "Hf": [[7.279, 4.482, 0.31], [1.601, 6.609, 9.968], [6.117, 9.862, 2.717], [6.312, 10.522, 9.526], [5.195, 4.064, 5.33], [0.054, 2.443, 3.99], [9.28, 6.892, 8.807], [10.547, 3.978, 0.914], [3.334, 7.104, 7.09], [0.142, 8.543, 2.047], [1.671, 5.357, 3.763], [0.64, 4.841, 6.855], [6.309, 5.416, 7.93], [3.723, 8.562, 0.34], [6.145, 7.878, 5.582], [5.283, 0.098, 6.257], [1.516, 9.435, 8.405], [8.691, 0.848, 1.112], [8.817, 10.287, 7.97], [8.658, 6.603, 2.866], [3.377, 4.497, 1.143], [3.558, 1.648, 3.603]], "N": [[0.603, 3.005, 7.827], [8.516, 1.458, 7.041], [0.616, 4.095, 4.966], [5.245, 3.988, 0.392], [8.64, 2.43, 4.338]], "O": [[0.233, 8.046, 9.081], [2.057, 6.254, 5.558], [6.984, 3.697, 9.003], [8.983, 3.414, 10.475], [8.248, 0.788, 9.741], [3.151, 2.534, 9.34], [2.328, 0.552, 7.389], [4.646, 8.25, 3.903], [9.432, 9.257, 6.395], [3.413, 6.476, 0.435], [7.041, 10.002, 0.776], [3.483, 9.915, 1.985], [7.235, 4.308, 6.151], [7.46, 6.834, 6.885], [10.33, 5.808, 10.23], [0.188, 1.022, 5.413], [5.027, 6.131, 5.675], [7.969, 0.047, 2.806], [0.281, 6.485, 2.781], [10.174, 6.622, 6.964], [6.775, 10.056, 7.517], [3.592, 2.435, 1.684], [2.012, 5.738, 8.113], [8.828, 4.614, 2.129], [0.703, 2.331, 10.579], [1.439, 3.961, 2.285], [9.565, 8.669, 3.687], [1.613, 8.234, 0.676], [6.579, 9.864, 4.876], [5.39, 1.046, 2.716], [4.93, 0.916, 8.131], [1.677, 1.266, 3.217], [4.914, 3.961, 7.377], [9.228, 4.66, 7.641], [6.996, 7.408, 3.783], [1.784, 4.562, 10.479], [6.963, 6.167, 1.509], [9.186, 6.043, 4.687], [9.995, 2.234, 2.019], [3.617, 5.455, 2.915], [5.916, 1.997, 5.599], [2.875, 8.019, 9.029], [3.803, 10.654, 4.732], [0.047, 0.202, 8.345], [4.808, 6.486, 8.331], [9.038, 7.793, 1.24], [5.43, 8.174, 1.532], [7.222, 2.549, 1.552], [5.378, 1.31, 10.496], [1.568, 8.753, 3.621], [1.855, 8.567, 6.699], [6.294, 4.282, 3.588], [3.504, 3.27, 4.673], [10.413, 10.387, 1.239], [2.727, 10.424, 9.95], [8.251, 8.641, 9.24], [5.321, 8.877, 9.813], [4.624, 8.762, 6.571], [7.462, 6.126, 9.636]], "Sc": [[5.144, 2.922, 9.132], [9.013, 2.799, 8.543], [5.383, 6.55, 2.81], [7.129, 7.899, 0.232]], "Y": [[0.193, 7.934, 5.31], [1.672, 0.816, 1.08], [8.848, 10.643, 4.78]]}}, "run_times": ["melt and quench on the learned potential PET-MAD-S 1.6 (with VASP's single points, to correct its pressure), 6 runs (98 to 101 atoms): 4,717 to 7,023 s each on 4 vCPUs (AMD EPYC, Intel Xeon).", "r²SCAN+rVV10 relaxation in VASP, 6 runs (98 to 101 atoms): 639 to 2,450 s each on 16 vCPUs (AMD EPYC).", "r²SCAN response to a field in VASP, 4 runs (98 to 101 atoms): 1,404 to 2,978 s each on 16 vCPUs (AMD EPYC, Intel Xeon).", "r²SCAN+rVV10 force constants in VASP, 4 runs (98 to 101 atoms): 682 to 1,915 s each on 16 vCPUs (AMD EPYC).", "r²SCAN+rVV10 elastic constants in VASP, 6 runs (98 to 101 atoms): 855 to 3,315 s each on 16 vCPUs (AMD EPYC).", "HSE06 levels in VASP, 4 runs (98 to 101 atoms): 245 to 401 s each on 16 vCPUs (AMD EPYC, Intel Xeon).", "r²SCAN optical spectrum in VASP, 4 runs (98 to 101 atoms): 664 to 1,474 s each on 16 vCPUs (AMD EPYC)."]}